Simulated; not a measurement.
{"formula": "Rb2Ag2PuTe4", "space_group": "C2/m", "property": "relaxed structure and formation energy", "method": {"name": "r²SCAN+rVV10", "program": "dft", "known_error": "On compounds of Pa to Cm in our tests, with or without rVV10, it missed over 50 measured formation enthalpies by 0.07 to 0.08 eV per atom and 147 volumes by 2.2% on average."}, "notes": ["A learned potential took the relaxation's first steps, and DFT finished it. No distortion of lower symmetry was looked for, except any that an order of spins or orbitals brings, so the crystal may be unstable against one.", "The values with spin–orbit coupling rest on a further run, with no atom moved and the spins started along c. All the others leave it out. With Pa to Cm we haven't tested the coupling's effect on the formation energy against measurement, and it can differ much between functionals and between programs.", "The hull is built from a list of measured and predicted phases of these elements, in the same method. Most of those were relaxed by a learned potential and then loosely by DFT, which in a few left the potential's cell as it was.", "In our tests the cohesive energies of 22 transition metals missed by 0.4 eV per atom on average, and a compound carries its elements' errors in proportion.", "In our tests the cohesive energies of Th to Cm missed by up to 1 eV per atom.", "The density takes Pu's mass number as 244.", "A label such as Te1 counts that element's sites, in the structure's order.", "The formation energy is relative to bcc Rb, fcc Ag, distorted δ-Pu (not its usual form, antiferromagnetic in r²SCAN+rVV10, unlike the real metal) and trigonal Te.", "Our list of phases has no other structure of this formula, so none was compared.", "A partly filled 5f shell has several states in r²SCAN, and a calculation can end in one that is up to 0.1 eV per atom above the lowest, with another gap and another ranking of the magnetic orders.", "The moments on plutonium are the spins alone, without the orbital moment, which opposes the spin and is usually as large or larger. The real moments on plutonium, and their order, may be quite different, or they may vanish. With five 5f electrons plutonium's real moment is about 1 μB at most, and with six it is zero, so a larger spin here doesn't mean a larger real moment.", "Plutonium has no stable isotope, so this crystal is radioactive.", "Its gap is called direct or indirect in the zone of the magnetic cell, which is twice as large as the crystal's primitive cell and folds its bands.", "Its band edges weren't searched for again with spin–orbit coupling, so its gap with that may be too wide. Its two gaps alone don't show whether spin–orbit coupling has inverted the bands.", "r²SCAN+rVV10 can choose the wrong magnetic order, or give one to a crystal that really has none."], "caution": "Some of these results are doubtful; see the notes after them.", "values": {"formation_energy_eV_per_atom": -0.946, "energy_above_hull_meV_per_atom": 0, "cohesive_energy_eV_per_atom": 3.36, "band_gap_eV": 0.14, "gap_is_direct": true, "least_direct_gap_eV": 0.14, "density_g_per_cm3": 6.38, "volume_Å3_per_atom": 33.02, "magnetic_order": "antiferromagnetic", "kind_of_order_is_decided_in_this_method": true, "net_moment_μB_per_formula_unit": 0.0, "formation_energy_with_spin_orbit_eV_per_atom": -0.944, "band_gap_with_spin_orbit_eV": 0.14, "dimensions_of_bonding": 3, "is_polar": false, "nearest_neighbours_Å": {"Ag–Te": 2.81, "Pu–Te": 3.07, "Rb–Te": 3.63}, "neighbours": {"Rb": "7 Te (2 at 3.63, 3 at 3.70 and 2 at 3.78 Å)", "Ag": "4 Te (1 at 2.81, 2 at 2.84 and 1 at 2.88 Å) and 2 Ag at 3.07 Å [AgTe₄ tetrahedron, angles 104 to 115°]", "Pu": "6 Te (2 at 3.07 and 4 at 3.10 Å) [PuTe₆ octahedron, angles 86 to 94°]", "Te1": "3 Ag (2 at 2.84 and 1 at 2.88 Å), 1 Pu at 3.07 Å and 3 Rb (2 at 3.63 and 1 at 3.70 Å)", "Te2": "1 Ag at 2.81 Å, 2 Pu at 3.10 Å and 4 Rb (2 at 3.70 and 2 at 3.78 Å)"}, "shortest_distances_of_other_pairs_Å": {"Ag–Pu": 3.79, "Rb–Ag": 3.99}, "lowest_mixture_of_other_formulas": [{"formula": "RbAg3Te2", "space_group": "C2/m", "share_of_atoms": 0.444, "formation_energy_eV_per_atom": -0.451, "structure_is_from": "the Materials Project"}, {"formula": "RbPuTe2", "space_group": "R-3m", "share_of_atoms": 0.415, "formation_energy_eV_per_atom": -1.453, "structure_is_by_analogy": true}, {"formula": "Rb2Te3", "space_group": "Pnma", "share_of_atoms": 0.111, "formation_energy_eV_per_atom": -0.872, "structure_is_from": "the Materials Project"}, {"formula": "PuTe3", "space_group": "Cmcm", "share_of_atoms": 0.03, "formation_energy_eV_per_atom": -0.963, "structure_is_from": "the Materials Project"}], "energy_above_that_mixture_meV_per_atom": -17}, "structure": {"cell": {"a": 16.35, "b": 4.493, "c": 8.587, "beta": 109.59}, "sites": [["Rb", "4i", 0.133, 0, 0.5707], ["Ag", "4i", 0.3163, 0, 0.0151], ["Pu", "2a", 0, 0, 0], ["Te", "4i", 0.1956, 0, 0.1942], ["Te", "4i", 0.4868, 0, 0.2389]], "relaxed_in": "r²SCAN+rVV10", "before_relaxation": {"source": "a calculated one from the Alexandria database", "space_group": "C2/m", "cell": {"a": 16.494, "b": 4.531, "c": 8.732, "beta": 108.81}, "sites": [["Rb", "4i", 0.1337, 0, 0.5723], ["Ag", "4i", 0.3184, 0, 0.0152], ["Pu", "2a", 0, 0, 0], ["Te", "4i", 0.1948, 0, 0.1909], ["Te", "4i", 0.4879, 0, 0.2348]]}}, "notes_on_the_results": {"notes": ["Through its 4 Te, Ag shares edges with 2 Ag and 2 Pu, and corners with 2 Ag (Ag–Te–Ag 104°) and 1 Pu. Through its 6 Te, Pu shares edges with 4 Ag and 2 Pu, and corners with 2 Ag. That count leaves out Rb.", "The relaxed crystal is itself among the listed phases, one from Alexandria.", "In r²SCAN+rVV10, a gap as narrow as this crystal's is often half the real one, or less."]}, "run_times": {"relaxation_and_ground_state": ["The learned potential PET-OMat, first guess at the structure, which DFT may not use (9 atoms): 12 s on 4 vCPUs (AMD EPYC).", "r²SCAN+rVV10 single point (9 atoms, 36 k-points, spin-polarised): 2.0 min on 4 vCPUs (Intel Xeon).", "r²SCAN+rVV10 single point, 14 runs (spin-polarised): from 29 s (9 atoms, 192 k-points, light settings) to 21 min (36 atoms, 60 k-points, light settings) on 16 vCPUs, summing to 48 min.", "r²SCAN+rVV10 single point (36 atoms, 60 k-points, spin-polarised, light settings): 58 min on 32 vCPUs (Intel Xeon).", "r²SCAN+rVV10 relaxation, 2 runs (spin-polarised, 6 steps): 4.5 min (9 atoms, 144 k-points) and 14 min (18 atoms, 36 k-points) on 16 vCPUs (Intel Xeon).", "r²SCAN+rVV10 single point with band energies, 4 runs (18 atoms, spin-polarised): from 80 s (3×3×3 k-mesh, bands at 13 k-points) to 6.0 min (80 k-points, bands at 30 k-points) on 16 vCPUs, summing to 14 min.", "r²SCAN+rVV10+SOC single point with band energies (18 atoms, 3×3×3 k-mesh, bands at 13 k-points): 1.9 h on 16 vCPUs (Intel Xeon).", "Together these used 84 vCPU-hours."]}}